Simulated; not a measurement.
{"fragment": "CH3NCH", "formula": "C2H4N", "face": "CsCl-type RuSi(110)", "about": "Part of a network of reactions for the thermal atomic layer deposition of RuSi on itself. The slab was cut from the crystal at rev-vdW-DF2's lattice (a = 2.931 Å), and is 6.3 Å thick, with its lowest 50% of atoms held and Ru and Si outermost. In rev-vdW-DF2 it had the lowest surface energy of 8 endings of 5 low-index faces that aren't polar, each in its smallest cell, at chemical potentials midway between those of the film's equilibria with its two neighbouring solids. In rev-vdW-DF2's tests of this slab with Cl, CO and an adatom, a finer k-mesh than the energies' moved an energy of adsorption by up to 0.03 eV (1.5%), a wider cell (where the site was the same) by 0.02 eV (1.1%), and more held layers by 0.04 eV (2.2%), where the percentages are of those energies' mean size. The film is taken to be this form of the crystal, though it may grow in another, or be amorphous.", "method": "Plane-wave PAW DFT. rev-vdW-DF2 made the structures and vibrations, from starts that learned potentials proposed, and r²SCAN+rVV10, optB88-vdW and RPBE are single points on those structures. optB88-vdW is close kin to rev-vdW-DF2, so their agreement shows little, and RPBE has no dispersion, so it binds large fragments too weakly. A star marks what is adsorbed. Each fragment is alone in its cell on a clean face, where a film that grows is crowded and rough. Energies are electronic, with no zero-point energy unless they say so. The slab is Ru32Si32, with its lowest 32 atoms held, in a cell of 0.97 nm² by 22.5 Å, with a dipole correction. Its k-mesh is 2×2 shifted for structures and 3×3 for energies, which are extrapolated from a Gaussian smearing of 0.2 eV. Each energy had a search for lower electronic states. rev-vdW-DF2's also tested for a magnet, and the other methods have spin only where it found one. Free molecules and solids were relaxed in rev-vdW-DF2 too, in cells and meshes of their own, and each method has one cutoff for them and the slab. Atoms count as bonded within 1.22 times the sum of their covalent radii plus 0.1 Å, and hollows of different stacking aren't told apart. Wavenumbers are with the slab held still, so by the reduced mass the stretch of a bond to one of its atoms is too low, by up to about half where that atom is much the lighter.", "search": "The learned potential PET-MAD relaxed 112 starts, which were made by docking it at random sites. It then tried 64 changes to the lowest. Another learned potential relaxed 144 more starts. DFT relaxed 5 of the proposed structures.", "known_errors": ["Against 9 binding energies of H, O and small molecules on Ru, Rh and Ir, derived from measurements, the mean absolute error was 0.33 eV (29% of the mean size) in rev-vdW-DF2, 0.49 (43%) in r²SCAN+rVV10, 0.33 (29%) in optB88-vdW and 0.29 (25%) in RPBE. In rev-vdW-DF2, all of them were too strong. RPBE's error is mostly that of NH₃ and two alkanes, which it binds too weakly or not at all. In rev-vdW-DF2, 7 differences between them of over 0.2 eV (0.61 on average) were 25% off, and 100% had the right sign. So rev-vdW-DF2 missed our pass mark (0.2 eV and 25%, with differences under 50% off and 85% right in sign). Trends between faces are barely tested. No measured case had a halogen, a precursor or a large ligand, or was on Mo or a compound.", "A random 75 early fragments were searched again, about three times as hard and from another seed. In rev-vdW-DF2 that found a state over 0.1 eV lower (3% of a mean formation energy) in 6 of them, by at most 0.8 eV. The larger ones among them had had about 50 to 65 starts on PET-MAD, where later ones have 112."], "formation_energy_eV": {"reaction": "2 CH4(g) + NH3(g) → CH3NCH* + 3.5 H2(g)", "rev-vdW-DF2": 2.14, "r²SCAN+rVV10": 2.54, "optB88-vdW": 2.12, "RPBE": 3.17, "range": "1.05 eV, 42% of their mean size (0.42 eV without RPBE)", "signs": "agree"}, "in_rev-vdW-DF2": {"bonded": "C to 1 Ru; N to 1 Ru", "bonds_to_the_slab_Å": {"C1–Ru(s)": [2.06], "N3–Ru(s)": [2.13]}, "own_bonds_Å": {"C1–H2": 1.11, "C1–N3": 1.29, "N3–C4": 1.46, "C4–H5": 1.1, "C4–H6": 1.1, "C4–H7": 1.1}, "bader_charge_e": -0.27, "bader_charges_e": {"C1": 0.43, "H2": 0.04, "N3": -1.16, "C4": 0.34, "H5": 0.03, "H6": 0.01, "H7": 0.03}, "work_function_eV": {"clean": 5.14, "with_it": 4.37}, "d_band_centre_of_the_bonded_atoms_when_clean_eV": -1.33, "largest_move_of_a_slab_atom_Å": 0.16, "wavenumbers_cm-1": "58 149 153 201 273 296 379 620 804 969 1086 1089 1199 1373 1414 1432 1518 2911 2921 2996 3002", "poses_and_their_eV_above_it_on_the_structures_mesh": [["C to 1 Ru; N to 1 Ru", 0.0], ["C to 2 Ru; N to 1 Ru and 1 Si", 0.13], ["C to 1 Ru; N to 1 Si", 0.14], ["C to 1 Ru and 1 Si; N to 1 Ru and 1 Si", 0.31], ["C to 1 Ru and 1 Si; N to 1 Ru and 1 Si", 0.73]], "structure_Å": "C1 0.00 0.00 1.90; H2 0.33 0.47 2.84; N3 -0.75 -1.06 1.96; C4 -1.19 -1.68 3.20; H5 -0.84 -2.72 3.23; H6 -0.80 -1.13 4.07; H7 -2.29 -1.69 3.23; Ru(s) 0.46 0.65 0.00; Ru(s) -1.18 -1.67 -0.04"}, "run_times": ["a search for a fragment's poses with the learned potential PET-MAD (71 atoms): 319 s on 16 vCPUs (Intel Xeon).", "relaxations with a learned potential, and not DFT (71 atoms): 15 s on one shared H100.", "rev-vdW-DF2 relaxation of a slab, 6 runs (64 to 71 atoms): 22 to 248 s each on 16 vCPUs (AMD EPYC, Intel Xeon).", "rev-vdW-DF2 single point on a slab, with a search for lower electronic states, 3 runs (64 to 71 atoms): 13 to 157 s each on 16 vCPUs (AMD EPYC).", "r²SCAN+rVV10 single point on a slab, with a search for lower electronic states, 2 runs (64 to 71 atoms): 57 to 78 s each on 16 vCPUs (AMD EPYC).", "optB88-vdW single point on a slab, with a search for lower electronic states, 2 runs (64 to 71 atoms): 25 to 28 s each on 16 vCPUs (AMD EPYC).", "RPBE single point on a slab, with a search for lower electronic states, 2 runs (64 to 71 atoms): 15 to 64 s each on 16 vCPUs (AMD EPYC, Intel Xeon).", "rev-vdW-DF2 force constants of an adsorbate by finite differences in the DFT code, 2 runs (71 atoms): 157 to 189 s each on 16 vCPUs (AMD EPYC)."]}